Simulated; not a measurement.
{"formula": "MgCr2O4", "space_group": "Cmcm", "property": "relaxed structure and ground state", "method": {"name": "LDA", "program": "dft", "in_general": "The crystal is relaxed with density functional theory in a plane-wave PAW code, using LDA, the local density approximation, with spin. DFT starts from a learned potential's guess (PET-MAD or PET-OMat) where that lies near the starting structure, and from the starting structure too where the guess goes far. A few collinear magnetic orders are tried wherever a moment survives, and the relaxation keeps the starting symmetry unless such an order lowers it. All this is at 0 K, for perfectly ordered crystals, without zero-point energy, spin–orbit coupling, a Hubbard U or long-range dispersion forces.", "caveats": ["Its PAW files were made for PBE, and in tests two programs' LDA formation energies typically differed by 0.01 eV per atom, and by 0.02 in oxides."]}, "structure": {"cell": {"a": 2.733, "b": 9.409, "c": 9.56}, "sites": [["Mg", "4c", 0, 0.1138, 0.25], ["Cr", "8f", 0, 0.3663, 0.0722], ["O", "4a", 0, 0, 0], ["O", "4c", 0, 0.4588, 0.25], ["O", "8f", 0, 0.2743, 0.6153]], "relaxed_in": "LDA", "starting_structure": "a calculated one from the Materials Project", "before_relaxation": {"space_group": "Cmcm", "cell": {"a": 2.926, "b": 9.672, "c": 9.829}, "sites": [["Mg", "4c", 0, 0.1092, 0.25], ["Cr", "8f", 0, 0.3668, 0.0717], ["O", "4a", 0, 0, 0], ["O", "4c", 0, 0.4633, 0.25], ["O", "8f", 0, 0.2703, 0.6136]]}}, "values": {"volume_Å3_per_atom": 8.78, "density_g_per_cm3": 5.2, "formation_energy_eV_per_atom": -2.375, "band_gap_eV": 0.96, "least_direct_gap_eV": 1.04, "magnetic_order": "antiferromagnetic", "net_spin_moment_μB_per_formula_unit": 0.0, "largest_atomic_spin_moment_μB": 2.1}, "notes_on_the_results": {"notes": ["Relaxed MgCr₂O₄: space group Cmcm, 14 atoms in the primitive cell, 8.78 Å³ per atom, 5.20 g/cm³", "Neighbours: Mg has 8 O (2 at 2.00, 4 at 2.15 and 2 at 2.62 Å). Cr has 6 O at 1.91 to 1.99 Å [CrO₆ octahedron, angles 84 to 97°]. O1 has 4 Cr at 1.98 Å and 2 Mg at 2.62 Å. O2 has 2 Cr at 1.91 Å and 2 Mg at 2.00 Å. O3 has 3 Cr (2 at 1.95 and 1 at 1.99 Å) and 2 Mg at 2.15 Å. The shortest Mg–Mg distance is 2.73 Å, Cr–Cr 2.73 Å and Mg–Cr 2.92 Å.", "Formation energy: −2.375 eV per atom, from hcp Mg (space group P6_3/mmc), bcc Cr (space group Im-3m) and O₂ molecules.", "Magnetism: antiferromagnetic, with no net moment. Spins are opposed in all of the Cr–Cr pairs at 2.73 Å and in none at 2.87 Å. The pairs that O bridges at over 140° are Cr–O–Cr at 3.96 Å (180°), all opposed. The moments within atomic spheres, whose radii are about 0.4 of each atom's shortest bond and so grow with it, are Cr ±2.10, O2 ±0.05 μB.", "This is the lowest state found from 14 collinear starts. On the structure relaxed from parallel spins, rougher runs with fewer k-points give the states these energies in meV per Cr, by the share of Cr–Cr pairs that are opposed: all at 2.83 Å, none at 3.38 Å and none at 4.01 Å, −159; all at 2.83 Å, all at 3.38 Å and none at 4.01 Å, −157; this order (2/3 at 2.83 Å, none at 3.38 Å and all at 4.01 Å), −153; 2/3 at 2.83 Å, all at 3.38 Å and all at 4.01 Å, −153; parallel, 0. With each relaxed and with the full k-points, this state lies 197 meV per Cr below parallel spins. The order that is lowest in the list ends 8.9 meV per Cr above this one. The list leaves out further states, from −104 up. In the list, the state at 0 is a metal.", "This order strains the crystal by up to 0.4% and shifts atoms by up to 0.03 Å, which is averaged out in the structure above.", "Band gap (LDA): 0.96 eV, indirect. The least direct gap is 1.04 eV. That is in the zone of the magnetic cell, which is twice as large as the crystal's primitive cell and folds its bands."]}, "run_times": {"this_calculation": ["LDA single point, 11 runs: from 5 s (14 atoms, 180 k-points, light settings) to 13 s (14 atoms, 180 k-points, spin-polarised, light settings) on 4 vCPUs (AMD EPYC), summing to 1.7 min.", "LDA single point, 9 runs (spin-polarised): from 5 s (28 atoms, 90 k-points, light settings) to 18 s (28 atoms, 160 k-points) on 16 vCPUs, summing to 92 s.", "LDA relaxation, 5 runs (spin-polarised): from 11 s (28 atoms, 90 k-points, 6 steps) to 19 s (28 atoms, 90 k-points, 7 steps) on 16 vCPUs, summing to 77 s.", "LDA single point with band energies, 3 runs (28 atoms, 160 k-points, spin-polarised): from 13 s (bands at 32 k-points) to 25 s (bands at 22 k-points) on 16 vCPUs, summing to 61 s.", "Together these used 68 vCPU-minutes."]}}